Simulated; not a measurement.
{"formula": "TiMo2CoP4", "space_group": "P-3m1", "property": "orbital make-up of the electronic states", "method": {"name": "r²SCAN, with Löwdin's projections of the states", "program": "our DFT code", "known_error": "In our tests on 61 crystals, our DFT code and VASP agreed within 0.05 eV on a centre and 1 point on a share nine times in ten, but another choice of orbitals often changes a share by 10 to 60% of itself, and typically moves a centre by 0.1 eV, or by 0.3 for an early metal's d and 0.7 for a metal's p."}, "notes": ["Our DFT code projects the states on free atoms' orbitals, made orthogonal by Löwdin's method, and our own script averages over energy, so counts and shares are approximate.", "A shell's centre is the mean energy of the middle 80% of its filled states, over all its element's atoms, and its marks are the means around their 10% and 90% points. Its count includes its share of the bonds, so a formally empty shell has one too.", "Energies are from the Fermi level, and states are counted down to −12 eV, or −17 for Ti 3d, Mo 4d and P 3p. A shell may have gaps between its marks, so its centre is a mean and needn't be a level. Weight in a distant band can pull a mark far out, and the centre too.", "Densities of states are of both spins, and are converged to about 5%, except beside narrow peaks and in dips. Those at the Fermi level are averaged over about 0.1 eV, so beside a steep edge they take in its tail.", "The rest of the states lies in shells that aren't named, such as most elements' outer s, or in no orbital, as between the atoms. Most metals' empty p shells aren't projected on, so their neighbours' counts and shares take in part of that weight.", "The remaining notes are on the crystal's structure and ground state.", "r²SCAN puts the magnetic metals Cr, Fe and Co too low in energy beside many of their compounds, so one that has been made can seem unstable, most of all where that element is among its competing phases."], "structure": {"cell": {"a": 3.278, "c": 11.986}, "sites": [["Ti", "1a", 0, 0, 0], ["Mo", "2c", 0, 0, 0.2691], ["Co", "1b", 0, 0, 0.5], ["P", "2d", "1/3", "2/3", 0.1363], ["P", "2d", "1/3", "2/3", 0.3992]], "relaxed_in": "r²SCAN", "starting_structure": "a calculated one from the Open Quantum Materials Database"}, "values": {"filled_shells": {"Ti 3d": {"electrons_per_atom": 3.1, "centre_eV": -2.26, "lower_mark_eV": -6.7, "upper_mark_eV": -0.2}, "Mo 4d": {"electrons_per_atom": 5.4, "centre_eV": -3.35, "lower_mark_eV": -7.9, "upper_mark_eV": -0.9}, "Co 3d": {"electrons_per_atom": 8.0, "centre_eV": -2.38, "lower_mark_eV": -5.1, "upper_mark_eV": -0.9}, "P 3p": {"electrons_per_atom": 3.5, "centre_eV": -4.55, "lower_mark_eV": -7.0, "upper_mark_eV": -2.2}}, "states_at_the_fermi_level_per_eV_per_atom": 0.56, "mean_states_per_eV_per_atom_in_ranges_from_the_fermi_level": {"−1.5 to 0 eV": 0.57, "−0.3 to 0 eV": 0.57, "0 to 0.3 eV": 0.54, "0 to 1.5 eV": 0.47}, "shares_at_the_fermi_level_percent": {"Ti 3d": 33, "Mo 4d": 29, "Co 3d": 18, "P 3p": 14, "the rest": 6}, "states_at_the_fermi_level_per_eV_per_atom_of_its_element": {"Ti 3d": 1.49, "Mo 4d": 0.64, "Co 3d": 0.79, "P 3p": 0.16}}, "ground_state": {"method": "r²SCAN", "program": "our DFT code", "energy_above_hull_meV_per_atom": 41, "magnetic_order": "none"}, "notes_on_the_results": {"notes": ["Within 1.5 eV of the Fermi level the density of states, per eV and atom and averaged over about 0.1 eV, is highest (0.99) at −1.30 eV. Within 1.5 eV of the Fermi level it is lowest (0.30) at +0.55 eV."]}, "run_times": {"this_property": ["Our DFT code, r²SCAN single point with density of states (8 atoms, 432 k-points, 3,174-point k-mesh for the density of states): 12 s on 16 vCPUs (AMD EPYC)."]}}